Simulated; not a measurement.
{"formula": "C16H48Si8", "space_group": "P-1", "property": "effective masses", "method": {"name": "r²SCAN+rVV10 without spin–orbit coupling or phonons, as the bare bands' conductivity masses, averaged over each edge's carriers at 300 K", "program": "The DFT code and BoltzTraP2 26.3.1"}, "notes": ["A carrier's mass is the harmonic mean over directions.", "The distance to the next band is the least at one k-point, among the states within 0.1 eV of the edge.", "A density-of-states mass gives the effective density of states at 300 K, and can lie under the conductivity mass where a band isn't parabolic.", "Values are capped at 50 mₑ. A heavier mass is only rough, and the interpolation's noise can make it far too light.", "Coordinates of k are in the reciprocal axes of the conventional cell.", "The remaining notes are on the crystal's structure and ground state.", "In a crystal of molecules, the gap in r²SCAN+rVV10 was typically 35 to 45% narrower than by G₀W₀ in our tests."], "caution": "The crystal's structure or ground state is in some doubt; see the notes after the results.", "structure": {"cell": {"a": 9.045, "b": 9.031, "c": 9.686, "alpha": 77.37, "beta": 84.72, "gamma": 65.63}, "sites": [["Si", "2i", -0.0038, 0.1565, 0.0662], ["Si", "2i", 0.0476, 0.8748, 0.1619], ["Si", "2i", 0.1454, 0.1707, 0.6748], ["Si", "2i", 0.3128, 0.7001, 0.2421], ["C", "2i", 0.1061, 0.1609, 0.4906], ["C", "2i", 0.1899, 0.6939, 0.8564], ["C", "2i", 0.1298, 0.3856, 0.6723], ["C", "2i", 0.1666, 0.2226, 0.0776], ["C", "2i", 0.3497, 0.4765, 0.2565], ["C", "2i", 0.3558, 0.7263, 0.4197], ["C", "2i", 0.3591, 0.0161, 0.7203], ["C", "2i", 0.4647, 0.7481, 0.1155], ["H", "2i", -0.0088, 0.2592, 0.4489], ["H", "2i", 0.0099, 0.4784, 0.6363], ["H", "2i", 0.104, 0.0421, 0.4858], ["H", "2i", 0.1695, 0.6976, 0.7459], ["H", "2i", 0.2196, 0.567, 0.9148], ["H", "2i", 0.1248, 0.3565, 0.0379], ["H", "2i", 0.1482, 0.4006, 0.7773], ["H", "2i", 0.203, 0.1762, 0.4202], ["H", "2i", 0.2706, 0.4391, 0.3353], ["H", "2i", 0.205, 0.1968, 0.1871], ["H", "2i", 0.28, 0.6919, 0.5039], ["H", "2i", 0.2952, 0.7222, 0.8606], ["H", "2i", 0.2203, 0.4136, 0.6009], ["H", "2i", 0.3299, 0.4514, 0.1559], ["H", "2i", 0.2727, 0.1613, 0.0156], ["H", "2i", 0.3373, 0.854, 0.418], ["H", "2i", 0.3795, 0.8967, 0.6956], ["H", "2i", 0.3893, 0.9945, 0.8316], ["H", "2i", 0.4753, 0.3973, 0.2887], ["H", "2i", 0.4643, 0.7175, 0.0126], ["H", "2i", 0.4134, 0.3237, 0.8401], ["H", "2i", 0.4827, 0.6468, 0.4476], ["H", "2i", 0.4444, 0.0608, 0.6567], ["H", "2i", 0.4419, 0.8793, 0.0986]], "relaxed_in": "r²SCAN+rVV10", "starting_structure": "a measured one from the Crystallography Open Database"}, "values": {"electron_mass_mₑ": 12, "electron_masses_by_direction_mₑ": {"at 2° from c": 4.8, "at 15° from the normal to the bc plane": 36, "at 20° from b": "over 50"}, "electron_density_of_states_mass_mₑ": 9.9, "effective_density_of_conduction_states_at_300_K_per_cm3": 7.8e+20, "conduction_bottom_at": "zone-boundary point k = (0, 0.5, 0.5)", "distance_to_the_next_conduction_band_eV": 0.22, "hole_mass_mₑ": 13, "hole_masses_by_direction_mₑ": {"at 18° from the normal to the ab plane": 6.1, "at 21° from the normal to the bc plane": 24, "at 15° from b": 47}, "hole_density_of_states_mass_mₑ": 8.0, "effective_density_of_valence_states_at_300_K_per_cm3": 5.6e+20, "valence_top_at": "zone-boundary point k = (0.5, 0.5, 0)", "distance_to_the_next_valence_band_eV": 0.44}, "ground_state": {"method": "r²SCAN+rVV10", "program": "dft", "energy_above_hull_meV_per_atom": 57, "magnetic_order": "none"}, "notes_on_the_results": {"notes": ["Electrons, whose edge lies at the zone-boundary point k = (0, 0.5, 0.5): 4.79 mₑ at 2° from c, 35.6 at 15° from the normal to the bc plane and 110 at 20° from b, with a harmonic mean of 12.2. Their density-of-states mass, with all bands and valleys, is 9.88 mₑ. At the edge's own wavevector, the next band lies 0.31 eV higher. Among the states within 0.1 eV of the edge, that vertical distance falls to about 0.22 eV.", "The remaining notes are on the crystal's structure and ground state.", "The crystal's relaxation moved far from the starting structure.", "Its volume ends 6% smaller than in the measured structure from which it began. The calculation leaves out thermal and zero-point expansion."], "on_the_method": {"known_error": "We have no test on crystals of molecules or on bands as narrow as its electrons' and holes', whose masses depend strongly on the functional, and whose real carriers often hop as small polarons."}}, "run_times": {"this_property": ["r²SCAN+rVV10 single point with band energies, 5 runs (72 atoms, 18 k-points): from 9 s (bands at 1 k-point) to 57 s (bands at 320 k-points) on 16 vCPUs, summing to 2.3 min.", "BoltzTraP2, band interpolation and Boltzmann transport (72 atoms, 3 bands, 306 irreducible k-points): 2 s on 4 vCPUs (AMD EPYC).", "Together these used 37 vCPU-minutes."]}}